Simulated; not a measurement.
{"formula": "Ba2Sr6RhPd", "space_group": "Fm-3m", "property": "Bader charges", "method": {"name": "r²SCAN, with Bader's analysis of the density", "program": "our DFT code", "known_error": "In our tests on over 100 crystals, our DFT code's and VASP's mean charges of an element differed by 0.01 e in the median, and by about 0.3 e at most, in perchlorates, where our DFT code's match a calculation with all the electrons."}, "notes": ["A Bader charge is not an oxidation state: in a salt it's usually smaller, and in an alloy it also counts how the atoms share the space.", "Our own script averages the atoms' charges, and gives any maximum of the density on a bond between two like atoms of a non-metal or metalloid to those atoms.", "Electrons between the atoms, as in an electride, count as an atom's unless the density has a maximum there.", "The remaining notes are on the crystal's structure and ground state.", "r²SCAN can give a metal moments that are too large, or that the real one lacks, and can choose the wrong order."], "caution": "The crystal's structure or ground state is in some doubt; see the notes after the results.", "values": {"mean_charges_e": {"Ba": 0.25, "Sr": 0.93, "Rh": -3.24, "Pd": -2.6}, "mean_basin_volumes_Å3": {"Ba": 59.1, "Sr": 32.6, "Rh": 71.1, "Pd": 63.9}, "electrons_outside_the_atoms_per_formula_unit": 0.26}, "structure": {"cell": {"a": 12.216}, "sites": [["Ba", "8c", 0.25, 0.25, 0.25], ["Sr", "24e", 0.2459, 0, 0], ["Rh", "4a", 0, 0, 0], ["Pd", "4b", 0.5, 0.5, 0.5]], "relaxed_in": "r²SCAN", "starting_structure": "a calculated one from the Alexandria database"}, "ground_state": {"method": "r²SCAN", "program": "our DFT code", "energy_above_hull_meV_per_atom": 42, "magnetic_order": "ferromagnetic", "kind_of_order_is_decided_in_this_method": false}, "notes_on_the_results": {"notes": ["The density has maxima away from the nuclei, whose 0.26 electrons per formula unit belong to no atom.", "The remaining notes are on the crystal's structure and ground state.", "The magnetic order is undecided, since a rougher run with opposed spins, which are slight within the atomic spheres, ended near or below parallel spins and wasn't followed up."]}, "run_times": {"this_property": ["Our DFT code, r²SCAN single point with Bader charges (10 atoms, 6×6×6 k-mesh, spin-polarised): 1.8 min on 4 vCPUs (Intel Xeon)."]}}